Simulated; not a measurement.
{"formula": "ScAl2", "space_group": "Fd-3m", "property": "relaxed structure and ground state", "method": {"name": "r²SCAN+D3", "program": "dft", "in_general": "The crystal is relaxed with density functional theory in a plane-wave PAW code, using r²SCAN+D3, with spin. That is r²SCAN, a meta-GGA functional, with the D3(BJ) correction for dispersion forces. DFT starts from a learned potential's guess (PET-MAD or PET-OMat) where that lies near the starting structure, and from the starting structure too where the guess goes far. A few collinear magnetic orders are tried wherever a moment survives, and the relaxation keeps the starting symmetry unless such an order lowers it. All this is at 0 K, for perfectly ordered crystals, without zero-point energy, spin–orbit coupling or a Hubbard U. D3 adds an attraction between pairs of atoms, whose strength goes by their elements and their numbers of neighbours. It is used with Becke–Johnson damping and without its three-body term. D4 has one, but its pair terms differ too, since they depend on charges and have other fitted numbers. In the binding between layers, chains or molecules, that difference outweighed the triples in about half of 38 crystals that we compared. For some elements the pairs' strength can change abruptly with the number of neighbours, which put steps of up to 75 meV per atom in the energies of their measured crystals as we scaled the cells. Such steps turned up with Cr, Mn, Fe, Co, Ni, Ge, Mo, Tc, Ru, Pd, In, Sn, W, Re, Tl and Pb, though seldom with some of them."}, "structure": {"origin_choice": 2, "cell": {"a": 7.514}, "sites": [["Sc", "8a", 0.125, 0.125, 0.125], ["Al", "16d", 0.5, 0.5, 0.5]], "relaxed_in": "r²SCAN+D3", "starting_structure": "a calculated one from the Materials Project", "before_relaxation": {"space_group": "Fd-3m", "origin_choice": 2, "cell": {"a": 7.555}, "sites": [["Sc", "8a", 0.125, 0.125, 0.125], ["Al", "16d", 0.5, 0.5, 0.5]]}}, "values": {"volume_Å3_per_atom": 17.67, "density_g_per_cm3": 3.1, "formation_energy_eV_per_atom": -0.54, "band_gap_eV": 0.0, "magnetic_order": "none"}, "notes_on_the_results": {"notes": ["Relaxed ScAl₂: space group Fd-3m, 6 atoms in the primitive cell, 17.67 Å³ per atom, 3.10 g/cm³", "Neighbours: Sc has 12 Al at 3.11 Å and 4 Sc at 3.25 Å. Al has 6 Al at 2.66 Å and 6 Sc at 3.11 Å [icosahedron].", "Formation energy: −0.540 eV per atom, from hcp Sc (space group P6_3/mmc, ferromagnetic in r²SCAN+D3, unlike the real metal; the moments lower it by about 40 meV per atom) and fcc Al (space group Fm-3m).", "Magnetism: no moments. No lower state came from starting with parallel or opposed spins.", "Band gap (r²SCAN+D3): none, so it is a metal. The density of states at the Fermi level, averaged over about 0.1 eV, is 0.56 per eV per atom."]}, "run_times": {"this_calculation": ["r²SCAN+D3 single point, 11 runs: from 4 s (6 atoms, 7×7×7 k-mesh, light settings) to 10 s (12 atoms, 256 k-points, spin-polarised, light settings) on 4 vCPUs, summing to 65 s.", "r²SCAN+D3 single point (12 atoms, 216 k-points, spin-polarised, light settings): 5 s on 16 vCPUs (AMD EPYC).", "r²SCAN+D3 relaxation (6 atoms, 7×7×7 k-mesh, 5 steps): 6 s on 4 vCPUs (AMD EPYC).", "r²SCAN+D3 single point with band energies (6 atoms, 432 k-points, bands at 83 k-points): 8 s on 4 vCPUs (Intel Xeon).", "s-dftd3, D3 dispersion energies at several volumes (6 atoms): 1 s on 4 vCPUs (AMD EPYC).", "Together these used 6.7 vCPU-minutes."]}}